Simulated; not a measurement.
{"material": "amorphous Tm₀.₉Ti₀.₁O₁.₅₅ on 4H-SiC", "family": "amorphous insulators on GaN and silicon carbide", "design": {"channel": "4H-SiC", "host": "Tm", "guest": "Ti", "share": 0.1, "nitrogen": 0}, "what": "one periodic stack of amorphous Tm₀.₉Ti₀.₁O₁.₅₅ and 4H-SiC(0001), with two interfaces", "formula": "Ti4Tm32C120H24O68Si120", "method": "Quenched from the melt with the learned potential PET-MAD, and partly relaxed in r²SCAN (our DFT code) with the channel's inner planes held. The barriers use this stack's line-up, HSE06 edges for the channel, and dielectric-dependent PBE0 edges for the vibrating glass. The channel is two mirrored halves, whose backs are capped with hydrogen and face each other across a gap.", "check_against_measurements": {"summary": "Barriers for holes were compared with 18 photoemission values from three groups, mostly of simple oxides on GaN. A change of insulator within one group's values was 0.63 eV off, against 1.03 eV for predicting no change, but among the metal oxides alone it was hardly better than predicting no change. Barriers for electrons failed the same check (1.6 eV off, no better than no change), and oxynitrides, the interface's own dipole and the other properties are unchecked.", "properties": {"barrier for holes": {"bar": "missed, with an error in a change of 0.63 eV, where 0.5 was allowed and predicting no change gives 1.03", "least_change_taken_as_resolved": "0.65 eV"}}, "failed": {"barrier for electrons": "an error in a change of 1.63 eV, against a bar of 0.50 and 1.60 for predicting no change"}}, "known_limit": "Against 12 measured cases on GaN and SiC, ten of this method's conduction edges were within about 0.8 eV, as often high as low. MgO's was about 3 eV too low, and that of an oxide of Al and Ti 1.5 eV too high. So a change in the barrier for electrons between insulators was no better than predicting none. Where our DFT code holds a lanthanide's 4f shell in the core, it uses pslibrary's PAW files with an added f projector. That projector was set by agreement with VASP, so a repeat in VASP isn't wholly independent.", "caveats": ["The learned potential treated Tm as Lu. DFT has Tm with its 4f shell in the core, so the edges leave out any 4f levels.", "By our own rule, a cell is partly crystallised if its cations' strongest Bragg peak is over half a perfect crystal's. Glassy ones have 0.15 to 0.4 of it, and some lie between.", "The hybrid's gaps of these glasses can miss those of real films by about 2 eV either way. Silica's is 9.9 eV against a measured 8.9 (Afanas'ev and Stesmans, 2000), and MgO's barriers on GaN are 2.3 eV for holes and 0.1 for electrons, against a measured 1.2 and 2.8 (Supardan and colleagues, 2019)."], "quench_ps": 14.1, "partly_crystallised": false, "strongest_bragg_peak_of_the_cations": 0.346, "barriers_ev": {"electrons": 0.015, "holes": 2.512}, "r2scan_gap_at_one_k_point_ev": 1.947, "largest_force_left_ev_angstrom": 0.051, "structure_from_learned_potential": {"lattice_angstrom": [[9.228, 5.328, 0.0], [-9.228, 5.328, 0.0], [0.0, 0.0, 44.379]], "sites_fractional": [["Si", 0.0031, 0.5047, 0.6187], ["Si", 0.169, 0.8345, 0.6183], ["Si", 0.0026, 0.0033, 0.6161], ["Si", 0.1736, 0.3478, 0.6162], ["Si", 0.3471, 0.6723, 0.6159], ["Si", 0.3329, 0.1666, 0.6178], ["Si", 0.5019, 0.5002, 0.6168], ["Si", 0.6728, 0.8431, 0.6164], ["Si", 0.4972, 0.9994, 0.6181], ["Si", 0.6672, 0.3329, 0.6187], ["Si", 0.833, 0.6679, 0.6179], ["Si", 0.8432, 0.1713, 0.6182], ["C", 0.1723, 0.6693, 0.6045], ["C", 0.3324, 0.0007, 0.6035], ["C", 0.1697, 0.1733, 0.6038], ["C", 0.3406, 0.5047, 0.6015], ["C", 0.5056, 0.8409, 0.6021], ["C", 0.5015, 0.3323, 0.6038], ["C", 0.6685, 0.6699, 0.6036], ["C", 0.8394, 0.0059, 0.6022], ["C", 0.6696, 0.167, 0.6052], ["C", 0.8339, 0.5009, 0.6044], ["C", 0.0019, 0.8338, 0.6039], ["C", 0.0028, 0.3398, 0.6031], ["Si", 0.1674, 0.667, 0.5612], ["Si", 0.3329, 0.9998, 0.5609], ["Si", 0.1673, 0.168, 0.5609], ["Si", 0.3346, 0.5006, 0.5599], ["Si", 0.5009, 0.835, 0.5603], ["Si", 0.5002, 0.3328, 0.561], ["Si", 0.6669, 0.6671, 0.5609], ["Si", 0.8343, 0.0012, 0.5603], ["Si", 0.6671, 0.1665, 0.5616], ["Si", 0.8332, 0.4998, 0.5613], ["Si", 0.0002, 0.8331, 0.5609], ["Si", 0.0001, 0.3345, 0.5608], ["C", 0.1667, 0.5, 0.5467], ["C", 0.3333, 0.8333, 0.5467], ["C", 0.1667, 1.0, 0.5467], ["C", 0.3333, 0.3333, 0.5467], ["C", 0.5, 0.6667, 0.5467], ["C", 0.5, 0.1667, 0.5467], ["C", 0.6667, 0.5, 0.5467], ["C", 0.8333, 0.8333, 0.5467], ["C", 0.6667, 1.0, 0.5467], ["C", 0.8333, 0.3333, 0.5467], ["C", 0.0, 0.6667, 0.5467], ["C", 0.0, 0.1667, 0.5467], ["Si", 0.1667, 0.5, 0.504], ["Si", 0.3333, 0.8333, 0.504], ["Si", 0.1667, 1.0, 0.504], ["Si", 0.3333, 0.3333, 0.504], ["Si", 0.5, 0.6667, 0.504], ["Si", 0.5, 0.1667, 0.504], ["Si", 0.6667, 0.5, 0.504], ["Si", 0.8333, 0.8333, 0.504], ["Si", 0.6667, 1.0, 0.504], ["Si", 0.8333, 0.3333, 0.504], ["Si", 0.0, 0.6667, 0.504], ["Si", 0.0, 0.1667, 0.504], ["C", 0.1667, 0.6667, 0.4898], ["C", 0.3333, 0.0, 0.4898], ["C", 0.1667, 0.1667, 0.4898], ["C", 0.3333, 0.5, 0.4898], ["C", 0.5, 0.8333, 0.4898], ["C", 0.5, 0.3333, 0.4898], ["C", 0.6667, 0.6667, 0.4898], ["C", 0.8333, 0.0, 0.4898], ["C", 0.6667, 0.1667, 0.4898], ["C", 0.8333, 0.5, 0.4898], ["C", 0.0, 0.8333, 0.4898], ["C", 0.0, 0.3333, 0.4898], ["Si", 0.1667, 0.6667, 0.4473], ["Si", 0.3333, 0.0, 0.4473], ["Si", 0.1667, 0.1667, 0.4473], ["Si", 0.3333, 0.5, 0.4473], ["Si", 0.5, 0.8333, 0.4473], ["Si", 0.5, 0.3333, 0.4473], ["Si", 0.6667, 0.6667, 0.4473], ["Si", 0.8333, 0.0, 0.4473], ["Si", 0.6667, 0.1667, 0.4473], ["Si", 0.8333, 0.5, 0.4473], ["Si", 0.0, 0.8333, 0.4473], ["Si", 0.0, 0.3333, 0.4473], ["C", 1.0, 0.5, 0.4332], ["C", 0.1667, 0.8333, 0.4332], ["C", 0.0, 0.0, 0.4332], ["C", 0.1667, 0.3333, 0.4332], ["C", 0.3333, 0.6667, 0.4332], ["C", 0.3333, 0.1667, 0.4332], ["C", 0.5, 0.5, 0.4332], ["C", 0.6667, 0.8333, 0.4332], ["C", 0.5, 1.0, 0.4332], ["C", 0.6667, 0.3333, 0.4332], ["C", 0.8333, 0.6667, 0.4332], ["C", 0.8333, 0.1667, 0.4332], ["Si", 1.0, 0.5, 0.3906], ["Si", 0.1667, 0.8333, 0.3906], ["Si", 0.0, 0.0, 0.3906], ["Si", 0.1667, 0.3333, 0.3906], ["Si", 0.3333, 0.6667, 0.3906], ["Si", 0.3333, 0.1667, 0.3906], ["Si", 0.5, 0.5, 0.3906], ["Si", 0.6667, 0.8333, 0.3906], ["Si", 0.5, 1.0, 0.3906], ["Si", 0.6667, 0.3333, 0.3906], ["Si", 0.8333, 0.6667, 0.3906], ["Si", 0.8333, 0.1667, 0.3906], ["C", 0.1667, 0.6667, 0.3764], ["C", 0.3333, 0.0, 0.3764], ["C", 0.1667, 0.1667, 0.3764], ["C", 0.3333, 0.5, 0.3764], ["C", 0.5, 0.8333, 0.3764], ["C", 0.5, 0.3333, 0.3764], ["C", 0.6667, 0.6667, 0.3764], ["C", 0.8333, 0.0, 0.3764], ["C", 0.6667, 0.1667, 0.3764], ["C", 0.8333, 0.5, 0.3764], ["C", 0.0, 0.8333, 0.3764], ["C", 0.0, 0.3333, 0.3764], ["H", 0.1667, 0.6667, 0.3522], ["H", 0.3333, 0.0, 0.3522], ["H", 0.1667, 0.1667, 0.3522], ["H", 0.3333, 0.5, 0.3522], ["H", 0.5, 0.8333, 0.3522], ["H", 0.5, 0.3333, 0.3522], ["H", 0.6667, 0.6667, 0.3522], ["H", 0.8333, 0.0, 0.3522], ["H", 0.6667, 0.1667, 0.3522], ["H", 0.8333, 0.5, 0.3522], ["H", 0.0, 0.8333, 0.3522], ["H", 0.0, 0.3333, 0.3522], ["Si", 0.998, 0.5019, 0.9982], ["Si", 0.1633, 0.8356, 0.9997], ["Si", 0.9941, 0.0021, 0.9997], ["Si", 0.1585, 0.3283, 0.0015], ["Si", 0.3303, 0.668, 0.9997], ["Si", 0.3277, 0.1657, 0.9976], ["Si", 0.4982, 0.5027, 0.9996], ["Si", 0.6631, 0.8375, 0.9996], ["Si", 0.4938, 0.9994, 0.001], ["Si", 0.6643, 0.3351, 0.9999], ["Si", 0.8276, 0.6683, 0.0], ["Si", 0.8275, 0.1677, 0.0005], ["C", 0.164, 0.6681, 0.0133], ["C", 0.3289, 0.0016, 0.0142], ["C", 0.1633, 0.1649, 0.0144], ["C", 0.3287, 0.4993, 0.0134], ["C", 0.4955, 0.8333, 0.0144], ["C", 0.4957, 0.3334, 0.0127], ["C", 0.6627, 0.6691, 0.0143], ["C", 0.8299, 0.0024, 0.0144], ["C", 0.6617, 0.1673, 0.0144], ["C", 0.8314, 0.502, 0.0137], ["C", 0.996, 0.8349, 0.0134], ["C", 0.9951, 0.3347, 0.0141], ["Si", 0.1662, 0.6669, 0.0563], ["Si", 0.3324, 0.0005, 0.0566], ["Si", 0.1663, 0.166, 0.0567], ["Si", 0.3328, 0.5001, 0.0565], ["Si", 0.4991, 0.833, 0.0568], ["Si", 0.499, 0.3331, 0.0561], ["Si", 0.666, 0.667, 0.0566], ["Si", 0.8329, 0.0004, 0.0568], ["Si", 0.6659, 0.1669, 0.0568], ["Si", 0.8332, 0.5004, 0.0564], ["Si", 0.9994, 0.8337, 0.0564], ["Si", 0.999, 0.3337, 0.0567], ["C", 0.1667, 0.5, 0.0708], ["C", 0.3333, 0.8333, 0.0708], ["C", 0.1667, 1.0, 0.0708], ["C", 0.3333, 0.3333, 0.0708], ["C", 0.5, 0.6667, 0.0708], ["C", 0.5, 0.1667, 0.0708], ["C", 0.6667, 0.5, 0.0708], ["C", 0.8333, 0.8333, 0.0708], ["C", 0.6667, 1.0, 0.0708], ["C", 0.8333, 0.3333, 0.0708], ["C", 0.0, 0.6667, 0.0708], ["C", 0.0, 0.1667, 0.0708], ["Si", 0.1667, 0.5, 0.1135], ["Si", 0.3333, 0.8333, 0.1135], ["Si", 0.1667, 1.0, 0.1135], ["Si", 0.3333, 0.3333, 0.1135], ["Si", 0.5, 0.6667, 0.1135], ["Si", 0.5, 0.1667, 0.1135], ["Si", 0.6667, 0.5, 0.1135], ["Si", 0.8333, 0.8333, 0.1135], ["Si", 0.6667, 1.0, 0.1135], ["Si", 0.8333, 0.3333, 0.1135], ["Si", 0.0, 0.6667, 0.1135], ["Si", 0.0, 0.1667, 0.1135], ["C", 0.1667, 0.6667, 0.1277], ["C", 0.3333, 0.0, 0.1277], ["C", 0.1667, 0.1667, 0.1277], ["C", 0.3333, 0.5, 0.1277], ["C", 0.5, 0.8333, 0.1277], ["C", 0.5, 0.3333, 0.1277], ["C", 0.6667, 0.6667, 0.1277], ["C", 0.8333, 0.0, 0.1277], ["C", 0.6667, 0.1667, 0.1277], ["C", 0.8333, 0.5, 0.1277], ["C", 0.0, 0.8333, 0.1277], ["C", 0.0, 0.3333, 0.1277], ["Si", 0.1667, 0.6667, 0.1702], ["Si", 0.3333, 0.0, 0.1702], ["Si", 0.1667, 0.1667, 0.1702], ["Si", 0.3333, 0.5, 0.1702], ["Si", 0.5, 0.8333, 0.1702], ["Si", 0.5, 0.3333, 0.1702], ["Si", 0.6667, 0.6667, 0.1702], ["Si", 0.8333, 0.0, 0.1702], ["Si", 0.6667, 0.1667, 0.1702], ["Si", 0.8333, 0.5, 0.1702], ["Si", 0.0, 0.8333, 0.1702], ["Si", 0.0, 0.3333, 0.1702], ["C", 1.0, 0.5, 0.1843], ["C", 0.1667, 0.8333, 0.1843], ["C", 0.0, 0.0, 0.1843], ["C", 0.1667, 0.3333, 0.1843], ["C", 0.3333, 0.6667, 0.1843], ["C", 0.3333, 0.1667, 0.1843], ["C", 0.5, 0.5, 0.1843], ["C", 0.6667, 0.8333, 0.1843], ["C", 0.5, 1.0, 0.1843], ["C", 0.6667, 0.3333, 0.1843], ["C", 0.8333, 0.6667, 0.1843], ["C", 0.8333, 0.1667, 0.1843], ["Si", 1.0, 0.5, 0.2269], ["Si", 0.1667, 0.8333, 0.2269], ["Si", 0.0, 0.0, 0.2269], ["Si", 0.1667, 0.3333, 0.2269], ["Si", 0.3333, 0.6667, 0.2269], ["Si", 0.3333, 0.1667, 0.2269], ["Si", 0.5, 0.5, 0.2269], ["Si", 0.6667, 0.8333, 0.2269], ["Si", 0.5, 1.0, 0.2269], ["Si", 0.6667, 0.3333, 0.2269], ["Si", 0.8333, 0.6667, 0.2269], ["Si", 0.8333, 0.1667, 0.2269], ["C", 0.1667, 0.6667, 0.2412], ["C", 0.3333, 0.0, 0.2412], ["C", 0.1667, 0.1667, 0.2412], ["C", 0.3333, 0.5, 0.2412], ["C", 0.5, 0.8333, 0.2412], ["C", 0.5, 0.3333, 0.2412], ["C", 0.6667, 0.6667, 0.2412], ["C", 0.8333, 0.0, 0.2412], ["C", 0.6667, 0.1667, 0.2412], ["C", 0.8333, 0.5, 0.2412], ["C", 0.0, 0.8333, 0.2412], ["C", 0.0, 0.3333, 0.2412], ["H", 0.1667, 0.6667, 0.2653], ["H", 0.3333, 0.0, 0.2653], ["H", 0.1667, 0.1667, 0.2653], ["H", 0.3333, 0.5, 0.2653], ["H", 0.5, 0.8333, 0.2653], ["H", 0.5, 0.3333, 0.2653], ["H", 0.6667, 0.6667, 0.2653], ["H", 0.8333, 0.0, 0.2653], ["H", 0.6667, 0.1667, 0.2653], ["H", 0.8333, 0.5, 0.2653], ["H", 0.0, 0.8333, 0.2653], ["H", 0.0, 0.3333, 0.2653], ["O", 0.148, 0.3073, 0.7673], ["Tm", 0.5779, 0.4556, 0.8756], ["Tm", 0.695, 0.9732, 0.8048], ["O", 0.6709, 0.3364, 0.9627], ["Tm", 0.4235, 0.0949, 0.8148], ["O", 0.6815, 0.8608, 0.6523], ["O", 0.3086, 0.6724, 0.7653], ["O", 0.3154, 0.7121, 0.8897], ["O", 0.4913, 0.9728, 0.787], ["Tm", 0.6472, 0.1548, 0.9344], ["O", 0.8202, 0.1877, 0.8987], ["O", 0.9968, 0.5051, 0.9615], ["O", 0.7201, 0.6137, 0.846], ["O", 0.14, 0.7867, 0.7903], ["Tm", 0.0112, 0.8888, 0.8026], ["Tm", 0.8606, 0.8032, 0.8729], ["O", 0.697, 0.0792, 0.8463], ["Tm", 0.4699, 0.3301, 0.6875], ["O", 0.8195, 0.1679, 0.9634], ["O", 0.123, 0.4973, 0.7209], ["O", 0.1818, 0.3774, 0.6524], ["Tm", 0.3221, 0.7579, 0.8078], ["O", 0.3432, 0.9158, 0.8442], ["Tm", 0.9487, 0.3163, 0.7475], ["O", 0.4748, 0.1338, 0.7043], ["O", 0.6632, 0.3281, 0.6565], ["O", 0.6623, 0.8456, 0.9634], ["O", 0.1601, 0.6177, 0.8409], ["O", 0.2835, 0.3074, 0.7116], ["Ti", 0.1917, 0.7813, 0.8669], ["O", 0.6955, 0.8364, 0.8928], ["Tm", 0.5441, 0.8781, 0.8735], ["O", 0.0057, 0.0058, 0.6531], ["O", 0.8181, 0.1064, 0.7689], ["O", 0.9631, 0.4856, 0.7757], ["O", 0.4989, 0.9985, 0.9043], ["Ti", 0.7127, 0.2506, 0.867], ["O", 0.4565, 0.5337, 0.9019], ["O", 0.8797, 0.9549, 0.8314], ["O", 0.8065, 0.3137, 0.7122], ["O", 0.1389, 0.3623, 0.9045], ["Tm", 0.2597, 0.4941, 0.8679], ["Tm", 0.8293, 0.4905, 0.6874], ["O", 0.6784, 0.3356, 0.9016], ["Tm", 0.1422, 0.998, 0.9339], ["O", 0.991, 0.0101, 0.9624], ["Tm", 0.654, 0.6948, 0.9329], ["Tm", 0.9768, 0.1813, 0.9321], ["O", 0.1653, 0.849, 0.9031], ["O", 0.2889, 0.829, 0.711], ["O", 0.7932, 0.8234, 0.7097], ["Tm", 0.7691, 0.6737, 0.7448], ["Tm", 0.8316, 0.5092, 0.9359], ["O", 0.502, 0.493, 0.6537], ["Tm", 0.3181, 0.4912, 0.7421], ["Ti", 0.321, 0.9907, 0.6856], ["O", 0.3288, 0.6667, 0.9618], ["Tm", 0.9407, 0.1409, 0.8632], ["O", 0.962, 0.9331, 0.7583], ["Tm", 0.1062, 0.6671, 0.7492], ["Tm", 0.9414, 0.5711, 0.8178], ["O", 0.6435, 0.5178, 0.7094], ["Tm", 0.5935, 0.6254, 0.8109], ["Tm", 0.9761, 0.8412, 0.6849], ["O", 0.7749, 0.6262, 0.9043], ["O", 0.4328, 0.6706, 0.7114], ["O", 0.007, 0.5193, 0.6561], ["O", 0.1702, 0.8357, 0.6563], ["O", 0.4867, 0.9954, 0.9642], ["O", 0.9483, 0.6738, 0.7186], ["O", 0.1738, 0.0129, 0.7046], ["O", 0.6675, 0.9851, 0.7162], ["Tm", 0.1587, 0.1293, 0.7452], ["O", 0.3269, 0.1579, 0.6551], ["O", 0.4509, 0.4779, 0.7779], ["Tm", 0.5926, 0.6881, 0.6812], ["O", 0.0094, 0.0386, 0.8978], ["O", 0.8314, 0.6668, 0.6552], ["O", 0.0306, 0.779, 0.8472], ["O", 0.1452, 0.3129, 0.9647], ["Tm", 0.2671, 0.3206, 0.8072], ["Tm", 0.4727, 0.8531, 0.74], ["O", 0.9761, 0.1362, 0.7207], ["O", 0.479, 0.9977, 0.6553], ["O", 0.6621, 0.8144, 0.7656], ["O", 0.3782, 0.6769, 0.6517], ["O", 0.2449, 0.1127, 0.7946], ["O", 0.4198, 0.4634, 0.8408], ["O", 0.8268, 0.6708, 0.7911], ["O", 0.3123, 0.1541, 0.9607], ["O", 0.1671, 0.8439, 0.9625], ["Ti", 0.811, 0.9766, 0.7393], ["O", 0.815, 0.665, 0.963], ["Tm", 0.216, 0.6298, 0.6819], ["Tm", 0.6801, 0.1358, 0.6831], ["Tm", 0.0859, 0.1981, 0.6789], ["O", 0.5207, 0.7727, 0.827], ["O", 0.4971, 0.5126, 0.9625], ["O", 0.5539, 0.2551, 0.8462], ["Tm", 0.3051, 0.4789, 0.9384], ["Tm", 0.33, 0.8338, 0.933], ["O", 0.8576, 0.3891, 0.8482], ["O", 0.8629, 0.1771, 0.655], ["O", 0.1167, 0.3037, 0.8399]]}, "structure_after_r2scan": {"lattice_angstrom": [[9.228, 5.328, 0.0], [-9.228, 5.328, 0.0], [0.0, 0.0, 44.379]], "sites_fractional": [["Si", 0.0043, 0.5039, 0.6181], ["Si", 0.1704, 0.8336, 0.6179], ["Si", 0.9995, 0.9979, 0.6169], ["Si", 0.1712, 0.3449, 0.6169], ["Si", 0.3482, 0.672, 0.6158], ["Si", 0.3316, 0.1663, 0.6178], ["Si", 0.5008, 0.4964, 0.6176], ["Si", 0.6714, 0.8435, 0.6172], ["Si", 0.4973, 0.9981, 0.6173], ["Si", 0.6677, 0.3293, 0.6185], ["Si", 0.8318, 0.6647, 0.6182], ["Si", 0.8427, 0.1699, 0.6175], ["C", 0.1731, 0.6686, 0.6042], ["C", 0.3327, 0.0012, 0.6034], ["C", 0.1667, 0.1706, 0.6045], ["C", 0.3391, 0.5015, 0.6022], ["C", 0.5054, 0.8397, 0.6018], ["C", 0.5018, 0.3307, 0.6039], ["C", 0.6671, 0.6687, 0.6045], ["C", 0.8386, 0.0031, 0.6023], ["C", 0.6692, 0.165, 0.6045], ["C", 0.834, 0.4991, 0.6045], ["C", 0.0012, 0.8308, 0.604], ["C", 0.0035, 0.3391, 0.603], ["Si", 0.1677, 0.6669, 0.5611], ["Si", 0.3331, 0.0001, 0.5608], ["Si", 0.1664, 0.1676, 0.5611], ["Si", 0.3343, 0.4999, 0.5603], ["Si", 0.5011, 0.8348, 0.5602], ["Si", 0.5003, 0.3325, 0.5611], ["Si", 0.6665, 0.667, 0.5613], ["Si", 0.8341, 0.0005, 0.5605], ["Si", 0.6669, 0.166, 0.5613], ["Si", 0.8332, 0.4994, 0.5613], ["Si", 0.9999, 0.8325, 0.561], ["Si", 0.0005, 0.3344, 0.5607], ["C", 0.1667, 0.5, 0.5467], ["C", 0.3333, 0.8333, 0.5467], ["C", 0.1667, 1.0, 0.5467], ["C", 0.3333, 0.3333, 0.5467], ["C", 0.5, 0.6667, 0.5467], ["C", 0.5, 0.1667, 0.5467], ["C", 0.6667, 0.5, 0.5467], ["C", 0.8333, 0.8333, 0.5467], ["C", 0.6667, 1.0, 0.5467], ["C", 0.8333, 0.3333, 0.5467], ["C", 0.0, 0.6667, 0.5467], ["C", 0.0, 0.1667, 0.5467], ["Si", 0.1667, 0.5, 0.504], ["Si", 0.3333, 0.8333, 0.504], ["Si", 0.1667, 1.0, 0.504], ["Si", 0.3333, 0.3333, 0.504], ["Si", 0.5, 0.6667, 0.504], ["Si", 0.5, 0.1667, 0.504], ["Si", 0.6667, 0.5, 0.504], ["Si", 0.8333, 0.8333, 0.504], ["Si", 0.6667, 1.0, 0.504], ["Si", 0.8333, 0.3333, 0.504], ["Si", 0.0, 0.6667, 0.504], ["Si", 0.0, 0.1667, 0.504], ["C", 0.1667, 0.6667, 0.4898], ["C", 0.3333, 0.0, 0.4898], ["C", 0.1667, 0.1667, 0.4898], ["C", 0.3333, 0.5, 0.4898], ["C", 0.5, 0.8333, 0.4898], ["C", 0.5, 0.3333, 0.4898], ["C", 0.6667, 0.6667, 0.4898], ["C", 0.8333, 0.0, 0.4898], ["C", 0.6667, 0.1667, 0.4898], ["C", 0.8333, 0.5, 0.4898], ["C", 0.0, 0.8333, 0.4898], ["C", 0.0, 0.3333, 0.4898], ["Si", 0.1667, 0.6667, 0.4473], ["Si", 0.3333, 0.0, 0.4473], ["Si", 0.1667, 0.1667, 0.4473], ["Si", 0.3333, 0.5, 0.4473], ["Si", 0.5, 0.8333, 0.4473], ["Si", 0.5, 0.3333, 0.4473], ["Si", 0.6667, 0.6667, 0.4473], ["Si", 0.8333, 0.0, 0.4473], ["Si", 0.6667, 0.1667, 0.4473], ["Si", 0.8333, 0.5, 0.4473], ["Si", 0.0, 0.8333, 0.4473], ["Si", 0.0, 0.3333, 0.4473], ["C", 1.0, 0.5, 0.4332], ["C", 0.1667, 0.8333, 0.4332], ["C", 0.0, 0.0, 0.4332], ["C", 0.1667, 0.3333, 0.4332], ["C", 0.3333, 0.6667, 0.4332], ["C", 0.3333, 0.1667, 0.4332], ["C", 0.5, 0.5, 0.4332], ["C", 0.6667, 0.8333, 0.4332], ["C", 0.5, 1.0, 0.4332], ["C", 0.6667, 0.3333, 0.4332], ["C", 0.8333, 0.6667, 0.4332], ["C", 0.8333, 0.1667, 0.4332], ["Si", 1.0, 0.5, 0.3906], ["Si", 0.1667, 0.8333, 0.3906], ["Si", 0.0, 0.0, 0.3906], ["Si", 0.1667, 0.3333, 0.3906], ["Si", 0.3333, 0.6667, 0.3906], ["Si", 0.3333, 0.1667, 0.3906], ["Si", 0.5, 0.5, 0.3906], ["Si", 0.6667, 0.8333, 0.3906], ["Si", 0.5, 1.0, 0.3906], ["Si", 0.6667, 0.3333, 0.3906], ["Si", 0.8333, 0.6667, 0.3906], ["Si", 0.8333, 0.1667, 0.3906], ["C", 0.1667, 0.6667, 0.3764], ["C", 0.3333, 0.0, 0.3764], ["C", 0.1667, 0.1667, 0.3764], ["C", 0.3333, 0.5, 0.3764], ["C", 0.5, 0.8333, 0.3764], ["C", 0.5, 0.3333, 0.3764], ["C", 0.6667, 0.6667, 0.3764], ["C", 0.8333, 0.0, 0.3764], ["C", 0.6667, 0.1667, 0.3764], ["C", 0.8333, 0.5, 0.3764], ["C", 0.0, 0.8333, 0.3764], ["C", 0.0, 0.3333, 0.3764], ["H", 0.1667, 0.6667, 0.3522], ["H", 0.3333, 0.0, 0.3522], ["H", 0.1667, 0.1667, 0.3522], ["H", 0.3333, 0.5, 0.3522], ["H", 0.5, 0.8333, 0.3522], ["H", 0.5, 0.3333, 0.3522], ["H", 0.6667, 0.6667, 0.3522], ["H", 0.8333, 0.0, 0.3522], ["H", 0.6667, 0.1667, 0.3522], ["H", 0.8333, 0.5, 0.3522], ["H", 0.0, 0.8333, 0.3522], ["H", 0.0, 0.3333, 0.3522], ["Si", 0.0, 0.4991, 0.9989], ["Si", 0.1647, 0.8322, 0.0001], ["Si", 0.9958, 0.9989, 1.0], ["Si", 0.1594, 0.3261, 0.0017], ["Si", 0.3311, 0.6646, 0.0003], ["Si", 0.3285, 0.1633, 0.9979], ["Si", 0.4984, 0.4996, 0.9999], ["Si", 0.6637, 0.8343, 0.9994], ["Si", 0.4942, 0.9965, 0.0012], ["Si", 0.6642, 0.3311, 0.0001], ["Si", 0.8283, 0.6649, 0.0002], ["Si", 0.8293, 0.1651, 0.0008], ["C", 0.1652, 0.6657, 0.0138], ["C", 0.3296, 0.9993, 0.0143], ["C", 0.1639, 0.1629, 0.0144], ["C", 0.3293, 0.4965, 0.0138], ["C", 0.4967, 0.831, 0.0144], ["C", 0.4966, 0.331, 0.0128], ["C", 0.6636, 0.6666, 0.0142], ["C", 0.8308, 0.9993, 0.0142], ["C", 0.6626, 0.1643, 0.0143], ["C", 0.8319, 0.4989, 0.0136], ["C", 0.997, 0.8318, 0.0134], ["C", 0.9961, 0.332, 0.0144], ["Si", 0.1664, 0.6665, 0.0565], ["Si", 0.3325, 0.0001, 0.0566], ["Si", 0.1664, 0.1656, 0.0567], ["Si", 0.3327, 0.4995, 0.0566], ["Si", 0.4994, 0.8326, 0.0567], ["Si", 0.4991, 0.3325, 0.0561], ["Si", 0.6661, 0.6667, 0.0566], ["Si", 0.833, 0.9998, 0.0566], ["Si", 0.666, 0.1662, 0.0568], ["Si", 0.8332, 0.4997, 0.0564], ["Si", 0.9995, 0.8332, 0.0564], ["Si", 0.9991, 0.3332, 0.0568], ["C", 0.1667, 0.5, 0.0708], ["C", 0.3333, 0.8333, 0.0708], ["C", 0.1667, 1.0, 0.0708], ["C", 0.3333, 0.3333, 0.0708], ["C", 0.5, 0.6667, 0.0708], ["C", 0.5, 0.1667, 0.0708], ["C", 0.6667, 0.5, 0.0708], ["C", 0.8333, 0.8333, 0.0708], ["C", 0.6667, 1.0, 0.0708], ["C", 0.8333, 0.3333, 0.0708], ["C", 0.0, 0.6667, 0.0708], ["C", 0.0, 0.1667, 0.0708], ["Si", 0.1667, 0.5, 0.1135], ["Si", 0.3333, 0.8333, 0.1135], ["Si", 0.1667, 1.0, 0.1135], ["Si", 0.3333, 0.3333, 0.1135], ["Si", 0.5, 0.6667, 0.1135], ["Si", 0.5, 0.1667, 0.1135], ["Si", 0.6667, 0.5, 0.1135], ["Si", 0.8333, 0.8333, 0.1135], ["Si", 0.6667, 1.0, 0.1135], ["Si", 0.8333, 0.3333, 0.1135], ["Si", 0.0, 0.6667, 0.1135], ["Si", 0.0, 0.1667, 0.1135], ["C", 0.1667, 0.6667, 0.1277], ["C", 0.3333, 0.0, 0.1277], ["C", 0.1667, 0.1667, 0.1277], ["C", 0.3333, 0.5, 0.1277], ["C", 0.5, 0.8333, 0.1277], ["C", 0.5, 0.3333, 0.1277], ["C", 0.6667, 0.6667, 0.1277], ["C", 0.8333, 0.0, 0.1277], ["C", 0.6667, 0.1667, 0.1277], ["C", 0.8333, 0.5, 0.1277], ["C", 0.0, 0.8333, 0.1277], ["C", 0.0, 0.3333, 0.1277], ["Si", 0.1667, 0.6667, 0.1702], ["Si", 0.3333, 0.0, 0.1702], ["Si", 0.1667, 0.1667, 0.1702], ["Si", 0.3333, 0.5, 0.1702], ["Si", 0.5, 0.8333, 0.1702], ["Si", 0.5, 0.3333, 0.1702], ["Si", 0.6667, 0.6667, 0.1702], ["Si", 0.8333, 0.0, 0.1702], ["Si", 0.6667, 0.1667, 0.1702], ["Si", 0.8333, 0.5, 0.1702], ["Si", 0.0, 0.8333, 0.1702], ["Si", 0.0, 0.3333, 0.1702], ["C", 1.0, 0.5, 0.1843], ["C", 0.1667, 0.8333, 0.1843], ["C", 0.0, 0.0, 0.1843], ["C", 0.1667, 0.3333, 0.1843], ["C", 0.3333, 0.6667, 0.1843], ["C", 0.3333, 0.1667, 0.1843], ["C", 0.5, 0.5, 0.1843], ["C", 0.6667, 0.8333, 0.1843], ["C", 0.5, 1.0, 0.1843], ["C", 0.6667, 0.3333, 0.1843], ["C", 0.8333, 0.6667, 0.1843], ["C", 0.8333, 0.1667, 0.1843], ["Si", 1.0, 0.5, 0.2269], ["Si", 0.1667, 0.8333, 0.2269], ["Si", 0.0, 0.0, 0.2269], ["Si", 0.1667, 0.3333, 0.2269], ["Si", 0.3333, 0.6667, 0.2269], ["Si", 0.3333, 0.1667, 0.2269], ["Si", 0.5, 0.5, 0.2269], ["Si", 0.6667, 0.8333, 0.2269], ["Si", 0.5, 1.0, 0.2269], ["Si", 0.6667, 0.3333, 0.2269], ["Si", 0.8333, 0.6667, 0.2269], ["Si", 0.8333, 0.1667, 0.2269], ["C", 0.1667, 0.6667, 0.2412], ["C", 0.3333, 0.0, 0.2412], ["C", 0.1667, 0.1667, 0.2412], ["C", 0.3333, 0.5, 0.2412], ["C", 0.5, 0.8333, 0.2412], ["C", 0.5, 0.3333, 0.2412], ["C", 0.6667, 0.6667, 0.2412], ["C", 0.8333, 0.0, 0.2412], ["C", 0.6667, 0.1667, 0.2412], ["C", 0.8333, 0.5, 0.2412], ["C", 0.0, 0.8333, 0.2412], ["C", 0.0, 0.3333, 0.2412], ["H", 0.1667, 0.6667, 0.2653], ["H", 0.3333, 0.0, 0.2653], ["H", 0.1667, 0.1667, 0.2653], ["H", 0.3333, 0.5, 0.2653], ["H", 0.5, 0.8333, 0.2653], ["H", 0.5, 0.3333, 0.2653], ["H", 0.6667, 0.6667, 0.2653], ["H", 0.8333, 0.0, 0.2653], ["H", 0.6667, 0.1667, 0.2653], ["H", 0.8333, 0.5, 0.2653], ["H", 0.0, 0.8333, 0.2653], ["H", 0.0, 0.3333, 0.2653], ["O", 0.1642, 0.2834, 0.7679], ["Tm", 0.5894, 0.4406, 0.8761], ["Tm", 0.7108, 0.9506, 0.8047], ["O", 0.6712, 0.3279, 0.9629], ["Tm", 0.4456, 0.0752, 0.8148], ["O", 0.6783, 0.8643, 0.6533], ["O", 0.3237, 0.6475, 0.7657], ["O", 0.3208, 0.6931, 0.8915], ["O", 0.5051, 0.947, 0.7868], ["Tm", 0.6513, 0.1446, 0.9347], ["O", 0.823, 0.1674, 0.8988], ["O", 0.0029, 0.501, 0.9621], ["O", 0.7358, 0.5956, 0.8466], ["O", 0.1504, 0.7585, 0.7902], ["Tm", 0.0267, 0.8671, 0.803], ["Tm", 0.8749, 0.7888, 0.8734], ["O", 0.7026, 0.0605, 0.8455], ["Tm", 0.4872, 0.3123, 0.6868], ["O", 0.8248, 0.1648, 0.9636], ["O", 0.1395, 0.4696, 0.7225], ["O", 0.1792, 0.3711, 0.6541], ["Tm", 0.3353, 0.7358, 0.8079], ["O", 0.3567, 0.8969, 0.8447], ["Tm", 0.9611, 0.2911, 0.7468], ["O", 0.4836, 0.1118, 0.7045], ["O", 0.6653, 0.3186, 0.6563], ["O", 0.6626, 0.838, 0.963], ["O", 0.1737, 0.5988, 0.8415], ["O", 0.3047, 0.2882, 0.713], ["Ti", 0.2031, 0.7628, 0.8674], ["O", 0.7077, 0.824, 0.8926], ["Tm", 0.5537, 0.8635, 0.8737], ["O", 0.0015, 0.9899, 0.6539], ["O", 0.8361, 0.084, 0.769], ["O", 0.9738, 0.4602, 0.7753], ["O", 0.5061, 0.9828, 0.9047], ["Ti", 0.7247, 0.2339, 0.8673], ["O", 0.462, 0.5186, 0.9018], ["O", 0.8926, 0.9358, 0.8318], ["O", 0.8166, 0.2911, 0.7118], ["O", 0.1434, 0.3434, 0.9038], ["Tm", 0.2726, 0.4756, 0.8679], ["Tm", 0.836, 0.4686, 0.6876], ["O", 0.6899, 0.3231, 0.9016], ["Tm", 0.1483, 0.9889, 0.9344], ["O", 0.996, 0.0037, 0.9625], ["Tm", 0.6583, 0.6845, 0.9332], ["Tm", 0.9808, 0.1692, 0.9329], ["O", 0.1717, 0.8358, 0.9025], ["O", 0.2998, 0.8007, 0.7105], ["O", 0.807, 0.8027, 0.7102], ["Tm", 0.7817, 0.6517, 0.7451], ["Tm", 0.8358, 0.4993, 0.937], ["O", 0.5021, 0.4825, 0.6546], ["Tm", 0.3381, 0.469, 0.743], ["Ti", 0.3298, 0.9599, 0.6866], ["O", 0.3304, 0.6602, 0.9625], ["Tm", 0.9523, 0.1274, 0.8634], ["O", 0.9776, 0.9114, 0.7586], ["Tm", 0.1197, 0.6421, 0.7487], ["Tm", 0.9551, 0.5486, 0.8176], ["O", 0.6585, 0.4962, 0.7097], ["Tm", 0.6099, 0.6055, 0.8111], ["Tm", 0.9904, 0.8245, 0.6843], ["O", 0.7794, 0.6132, 0.9048], ["O", 0.4524, 0.645, 0.7117], ["O", 0.0129, 0.5165, 0.6556], ["O", 0.1748, 0.8359, 0.6556], ["O", 0.4869, 0.9912, 0.9644], ["O", 0.9621, 0.653, 0.7183], ["O", 0.1869, 0.9939, 0.7046], ["O", 0.6827, 0.9638, 0.7168], ["Tm", 0.1747, 0.1056, 0.7457], ["O", 0.32, 0.1627, 0.6552], ["O", 0.4687, 0.4511, 0.7786], ["Tm", 0.6155, 0.6823, 0.6801], ["O", 0.0175, 0.0238, 0.8979], ["O", 0.8269, 0.6578, 0.6557], ["O", 0.0425, 0.7578, 0.847], ["O", 0.1468, 0.3118, 0.9648], ["Tm", 0.2823, 0.2959, 0.8079], ["Tm", 0.4864, 0.8271, 0.7395], ["O", 0.9967, 0.1139, 0.7195], ["O", 0.4808, 0.9921, 0.6546], ["O", 0.6778, 0.7908, 0.7663], ["O", 0.3828, 0.6781, 0.6514], ["O", 0.2592, 0.0858, 0.7959], ["O", 0.4344, 0.4443, 0.8411], ["O", 0.8404, 0.6481, 0.7915], ["O", 0.3131, 0.151, 0.961], ["O", 0.17, 0.8369, 0.9628], ["Ti", 0.8301, 0.9564, 0.7388], ["O", 0.8167, 0.6579, 0.9631], ["Tm", 0.2142, 0.5738, 0.6801], ["Tm", 0.6855, 0.1064, 0.6828], ["Tm", 0.1299, 0.1837, 0.6787], ["O", 0.5336, 0.7518, 0.8278], ["O", 0.4963, 0.5076, 0.9629], ["O", 0.5672, 0.2395, 0.8464], ["Tm", 0.307, 0.4742, 0.9381], ["Tm", 0.3345, 0.8245, 0.9337], ["O", 0.8742, 0.3675, 0.8485], ["O", 0.8615, 0.177, 0.6537], ["O", 0.1331, 0.2847, 0.8403]]}, "definitions": "The barrier for holes is the channel's valence edge less the insulator's, and that for electrons is the insulator's conduction edge less the channel's. By our own rule, the glass's valence edge passes over one filled level for every 20 anions, which in oxides usually puts it 0.2 to 0.7 eV under the highest, and with nitrogen can put it further. Its conduction edge passes over up to as many empty levels that are spread over fewer than ten atoms.", "run_times": ["r²SCAN and HSE06 on the channel's crystal in our DFT code (8 atoms): 8 s on 16 vCPUs (Intel Xeon).", "melt, quench and vibrations of the glass with PET-MAD, 6 runs (102 atoms): 2,441 to 3,265 s each on 4 vCPUs (AMD EPYC).", "r²SCAN relaxation of the glass in our DFT code, 6 runs (102 atoms): 135 to 993 s each on 16 vCPUs (AMD EPYC, Intel Xeon).", "levels of the glass in our DFT code, once with HSE06 and twice with dielectric-dependent PBE0, 6 runs (102 atoms): 240 to 572 s each on 16 vCPUs (AMD EPYC, Intel Xeon).", "melt and quench of the insulator on the channel with PET-MAD, 10 runs (272 atoms): 594 to 1,373 s each on 16 vCPUs (AMD EPYC, Intel Xeon).", "r²SCAN relaxation of the stack in our DFT code, 10 runs (368 atoms): 253 to 580 s each on 16 vCPUs (Intel Xeon)."]}